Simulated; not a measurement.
{"formula": "Cu2O(SeO3)", "space_group": "P2_13", "property": "band gap and magnetic moments under pressure", "method": {"name": "r²SCAN, from cells of slightly less and more volume with the shape and atoms relaxed, at 0 K", "program": "dft", "known_error": "In our tests of r²SCAN on nine mostly stiff crystals without moments, the gap's dE/d ln V was on average 1.0 eV from the measured one and its dE/dP 7 meV per GPa, though a soft crystal's error per GPa can be many times that, and those tests say nothing of a magnet's slopes."}, "notes": ["The remaining notes are on the crystal's structure and ground state.", "A real form can lie above another if it is made at high pressure or temperature. DFT can also misrank two forms, as r²SCAN puts rutile above anatase, and hcp Co above bcc.", "r²SCAN binds monovalent Cu in oxides too weakly against divalent Cu and the metal, by about 0.1 eV for each Cu atom in our test against measurement. So it makes Cu₂O unstable against CuO and Cu, though the real one is stable.", "r²SCAN can choose the wrong magnetic order, or give one to a crystal that really has none."], "caution": "Some of these results are doubtful; see the notes after them.", "structure": {"cell": {"a": 8.927}, "sites": [["Cu", "4a", 0.3641, 0.3641, 0.3641], ["Cu", "12b", 0.1173, 0.3768, 0.1263], ["Se", "4a", 0.0388, 0.0388, 0.0388], ["Se", "4a", 0.7917, 0.7917, 0.7917], ["O", "4a", 0.2396, 0.2396, 0.2396], ["O", "4a", 0.4872, 0.4872, 0.4872], ["O", "12b", 0.0176, 0.2832, 0.7317], ["O", "12b", 0.0199, 0.7194, 0.438]], "relaxed_in": "r²SCAN", "starting_structure": "a calculated one from the Materials Project"}, "values": {"gap_slope_with_pressure_meV_per_GPa": 5.4, "gap_slope_with_log_volume_eV": -0.37, "least_direct_gap_slope_with_log_volume_eV": -0.34, "log_moment_slope_with_log_volume": 0.12, "hydrostatic_bulk_modulus_GPa": 67.3}, "measured": ["The measured bulk modulus is 74.8 GPa, with its pressure derivative fixed at 7, at room temperature, by x-ray diffraction under pressure, on a powder (Pal et al., arXiv:2009.10469, 2020).", "A bulk modulus that is fitted to volumes under pressure depends on how fast the fit lets it rise with pressure, and can be off by several per cent. At room temperature it also tends to lie below its value at 0 K.", "Measured: bulk modulus 74.8 GPa (cubic, quoted from earlier high-pressure experiment)."], "ground_state": {"method": "r²SCAN", "program": "dft", "energy_above_hull_meV_per_atom": 8, "band_gap_eV": 1.29, "magnetic_order": "ferrimagnetic"}, "notes_on_the_results": {"notes": ["With 2% less and more volume (steps of 0.02 in ln V), and the shape and atoms relaxed, in the same magnetic order, the pressure changes by +1.42 and −1.27 GPa, which is a bulk modulus of 67.3 GPa.", "The r²SCAN gap changes by +7 meV when squeezed and by −8 meV when stretched, so dE/d ln V is −0.37 eV and dE/dP is 5.4 meV per GPa.", "The least direct gap changes by +6 meV when squeezed and by −7 meV when stretched, so its dE/d ln V is −0.34 eV and its dE/dP is 5.0 meV per GPa.", "The integral of the spin density's size, which is 0.26 μB per atom, changes by −0.24% when squeezed and by +0.23% when stretched, so d ln m/d ln V is 0.12. The net moment doesn't change.", "A slope of under 1 eV in the volume is within the method's error, so even its sign is unsure.", "The remaining notes are on the crystal's structure and ground state.", "The crystal lies 8 meV per atom above another structure of this formula, one from the Materials Project in space group P2_1/c.", "Without a U, the gap in r²SCAN of a compound with moments on an open d shell can be several times too narrow."]}, "run_times": {"this_property": ["r²SCAN relaxation in a fixed cell, 3 runs (56 atoms, 54 k-points, spin-polarised): from 53 s (1 step) to 3.3 min (6 steps) on 16 vCPUs (AMD EPYC), summing to 7.2 min.", "r²SCAN single point with band energies, 3 runs (56 atoms, 54 k-points, spin-polarised): from 56 s (bands at 11 k-points) to 67 s (bands at 12 k-points) on 16 vCPUs (AMD EPYC), summing to 3.0 min.", "Together these used 2.7 vCPU-hours."]}}